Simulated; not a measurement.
{"formula": "NaUS3", "space_group": "P2_1/m", "property": "magnetic ground state among collinear orders", "method": {"name": "r²SCAN+rVV10", "program": "dft", "known_error": "On compounds of Ce, Yb and the actinides in our tests, it told rightly whether a magnet has a net moment or is an antiferromagnet in 29 of 41, and gave moments to 30 of 43 that have no magnetic order. Its competing phases and elements may have used any of our builds. Put on one zero, their energies agreed within 0.13 meV per atom in nine of ten, but about one magnetic run in fifty ended in another state."}, "notes": ["The moments are spins alone, and a site's is that within a sphere whose radius is about 0.4 of its atom's shortest bond.", "A label such as S1 counts that element's sites, in the structure's order.", "The values with spin–orbit coupling rest on a further run, with no atom moved and the spins started along c. All the others leave it out. A small change in an actinide's spin doesn't show that the coupling matters little.", "A partly filled 5f shell has several states in r²SCAN, and a calculation can end in one that is up to 0.1 eV per atom above the lowest, with another gap and another ranking of the magnetic orders.", "The moments on uranium are the spins alone, without the orbital moment, which opposes the spin and is usually as large or larger. The real moments on uranium, and their order, may be quite different, or they may vanish.", "r²SCAN puts the filled 5f levels of uranium too high and the empty ones too low, so the real gap may be much wider than r²SCAN's.", "With spin–orbit coupling a gap in r²SCAN+rVV10 is usually too narrow, so it needn't be nearer the real one than the gap without."], "caution": "Some of these results are doubtful; see the notes after them.", "values": {"magnetic_order": "antiferromagnetic", "kind_of_order_is_decided_in_this_method": true, "net_moment_μB_per_formula_unit": 0.0, "site_moments_μB": {"U": [1.14, -1.14], "S1": [0.07, -0.07], "S3": [0.04, -0.04]}, "with_spin_orbit": {"sizes_of_spin_moments_μB": {"U": 1.02}}, "without_it_on_the_same_k_points": {"sizes_of_spin_moments_μB": {"U": 1.14}}, "list_of_orders": [{"order": "the ground state's order (spins opposed in all of the U–U pairs at 4.04 Å, half at 4.11 Å, none at 6.94 Å and half at 7.09 Å)", "energy_meV_per_magnetic_atom": -4.0}, {"order": "spins opposed in all of the U–U pairs at 4.04 Å, half at 4.11 Å, all at 6.94 Å and half at 7.09 Å", "energy_meV_per_magnetic_atom": -3.4}, {"order": "spins opposed in none of the U–U pairs at 4.04 Å, all at 4.11 Å, none at 6.94 Å and all at 7.09 Å", "energy_meV_per_magnetic_atom": -3.1}, {"order": "spins opposed in none of the U–U pairs at 4.04 Å, all at 4.11 Å, all at 6.94 Å and all at 7.09 Å", "energy_meV_per_magnetic_atom": -2.9}, {"order": "parallel spins", "energy_meV_per_magnetic_atom": 0}]}, "structure": {"cell": {"a": 6.937, "b": 4.04, "c": 9.437, "beta": 99.76}, "sites": [["Na", "2e", 0.2053, 0.25, 0.4411], ["U", "2e", 0.352, 0.25, 0.8252], ["S", "2e", 0.0167, 0.25, 0.6986], ["S", "2e", 0.5587, 0.25, 0.3323], ["S", "2e", 0.7069, 0.25, -0.003]], "relaxed_in": "r²SCAN+rVV10", "starting_structure": "a calculated one from the Alexandria database"}, "ground_state": {"method": "r²SCAN+rVV10", "program": "dft", "energy_above_hull_meV_per_atom": 132}, "notes_on_the_results": {"notes": ["By their coarse meshes of k-points, the list's energies can be several meV off.", "Spins are opposed in all of the U–U pairs at 4.04 Å and in half at 4.11 Å. The spins form alternating (210) layers, 2.6 Å apart.", "This is the lowest state found from 11 collinear starts. The list's distances and energies, per U, are from rougher runs with fewer k-points, on the structure relaxed from parallel spins. With the full k-points, and relaxed only where that promised a gain, this state lies 4.0 meV per U below parallel spins. Relaxing this order promised next to no gain, so its structure is the one to which the parallel start relaxed. The list leaves out further states, from −2.8 up."]}}